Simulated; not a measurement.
{"formula": "NaLuZn2F8", "space_group": "I422", "property": "effective masses", "method": {"name": "r²SCAN without spin–orbit coupling or phonons, as the bare bands' conductivity masses, averaged over each edge's carriers at 300 K", "program": "The DFT code and BoltzTraP2 26.3.1", "known_error": "In our tests against HSE06 with spin–orbit coupling, r²SCAN's mean masses were 8% off for the electrons of 12 semiconductors and 13% off for the holes of nine, which were mostly too light."}, "notes": ["A carrier's mass is the harmonic mean over directions.", "The distance to the next band is the least at one k-point, among the states within 0.1 eV of the edge.", "r²SCAN puts lutetium's filled 4f level too high, so it may form the valence top here or mix into it, where a real crystal's doesn't.", "Coordinates of k are in the reciprocal axes of the conventional cell.", "The remaining notes are on the crystal's structure and ground state.", "The gap of a halide in r²SCAN is typically 25 to 35% too narrow, by our tests."], "values": {"electron_mass_mₑ": 0.56, "electron_masses_by_direction_mₑ": {"in the ab plane": 0.57, "along c": 0.54}, "electron_density_of_states_mass_mₑ": 0.56, "effective_density_of_conduction_states_at_300_K_per_cm3": 1e+19, "conduction_bottom_at": "Γ", "distance_to_the_next_conduction_band_eV": 2.87, "hole_mass_mₑ": 2.6, "hole_masses_by_direction_mₑ": {"in the ab plane": 5.4, "along c": 1.3}, "hole_density_of_states_mass_mₑ": 5.5, "effective_density_of_valence_states_at_300_K_per_cm3": 3.2e+20, "valence_top_at": "zone-boundary point k = (0.5, 0.5, 0)", "distance_to_the_next_valence_band_eV": 0.23}, "structure": {"cell": {"a": 5.287, "c": 10.309}, "sites": [["Na", "2a", 0, 0, 0], ["Lu", "2b", 0, 0, 0.5], ["Zn", "4d", 0, 0.5, 0.25], ["F", "16k", 0.1828, 0.2952, 0.6227]], "relaxed_in": "r²SCAN", "starting_structure": "a calculated one, made by putting other elements into a structure from the Materials Project or the Crystallography Open Database and relaxing it with the learned potential PET-OMat"}, "ground_state": {"method": "r²SCAN", "program": "dft", "energy_above_hull_meV_per_atom": 48, "magnetic_order": "none"}, "run_times": {"this_property": ["r²SCAN single point with band energies, 2 runs (12 atoms, 75 k-points): 13 s (bands at 48 k-points) and 28 s (bands at 65 k-points) on 4 vCPUs (Intel Xeon).", "r²SCAN single point with band energies, 3 runs (12 atoms, 75 k-points): from 6 s (bands at 201 k-points) to 22 s (bands at 320 k-points) on 16 vCPUs, summing to 38 s.", "BoltzTraP2, band interpolation and Boltzmann transport (12 atoms, 3 bands, 274 irreducible k-points): 6 s on 4 vCPUs (AMD EPYC).", "Together these used 13 vCPU-minutes."]}}